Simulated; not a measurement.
{"formula": "CaTe", "space_group": "Fm-3m", "property": "the gap in a hybrid whose share of exact exchange follows the crystal's screening", "method": {"name": "a dielectric-dependent hybrid, starting from the crystal as relaxed in r²SCAN+rVV10", "program": "dft", "run_in": "DD-r²SCANH with spin–orbit coupling", "in_general": "DD-r²SCANH is r²SCAN with a share 1/ε∞ of exact exchange at every range. Elements beyond Ni bring spin–orbit coupling, except beside some lanthanides. Zero-point motion, narrowing wide gaps by up to 1 eV, is omitted. Allowing for both, over 39 solids (Riemelmoser et al., 2026, Nat. Commun. 17, 8323) its mean error was 0.1 eV for gaps under 4.5 eV and 0.4 above. HSE06 rivals it only below 2 eV. The DFT code gives the permittivity and the levels, and our own scripts find the band edges among them.", "caveats": ["This hybrid has no fitted number, but its authors chose r²SCAN as its base by agreement with measured band gaps, and this crystal may have been among those compared."]}, "notes": ["That share is the inverse of the electronic permittivity, which by perturbation theory in r²SCAN is 5.92."], "structure": {"cell": {"a": 6.348}, "sites": [["Ca", "4a", 0, 0, 0], ["Te", "4b", 0.5, 0.5, 0.5]], "relaxed_in": "r²SCAN+rVV10", "starting_structure": "a measured one from the Crystallography Open Database"}, "values": {"band_gap_by_DD-r²SCANH_in_eV": 2.49, "excess_of_the_least_direct_gap_over_the_band_gap_by_DD-r²SCANH_in_eV": 1.28, "electronic_permittivity_by_r²SCAN": 5.92}, "notes_on_the_results": {"notes": ["The DFT code calculated the crystal as relaxed in r²SCAN+rVV10, with no atom moved, in the dielectric-dependent hybrid DD-r²SCANH, which here is r²SCAN with 16.9% exact exchange at every range.", "Band gap in DD-r²SCANH, with spin–orbit coupling: 2.49 eV, indirect, from Γ to X. The least direct gap is 3.77 eV, at X. Without the coupling the band gap is 2.79 eV."]}, "run_times": {"this_calculation": ["r²SCAN DFPT permittivity and Born charges with their ground state (2 atoms, 5×5×5 k-mesh, 6×6×6 k-mesh for the field's response in a reduced basis): 17 s on 4 vCPUs (AMD EPYC).", "r²SCAN-based global hybrid single point with band energies (2 atoms, 5×5×5 k-mesh, bands at 1 k-point): 4 s on 16 vCPUs (AMD EPYC).", "r²SCAN+SOC single point with band energies (2 atoms, 5×5×5 k-mesh, with a search for the band edges over many further k-points): 6 s on 4 vCPUs (AMD EPYC).", "r²SCAN-based global hybrid+SOC single point with band energies (2 atoms, 5×5×5 k-mesh, bands at 1 k-point): 17 s on 16 vCPUs (AMD EPYC).", "Together these used 7.1 vCPU-minutes."]}}